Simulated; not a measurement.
{"formula": "Fe3Se4S2", "space_group": "Pm", "property": "band gap", "method": {"name": "HSE06, without phonons or spin–orbit coupling, but for the values that name the coupling", "program": "dft", "known_error": "In our tests on eight compounds of Cr, Fe, Co or Ni without moments, HSE06's gap was always wider than the measured one, by 0.5 to 2.3 eV, about as much as it lay above plain r²SCAN's."}, "notes": ["If this gap lies between the filled and the empty d levels of Fe, HSE06 may overstate it, since in pyrite it sets such levels over 1 eV farther apart than GW does (Zhang and Jiang, 2021, Front. Chem. 9, 747972).", "HSE06's band edges were sought on its k-mesh, at points where the ground state's bands lie at or near their edges, and where its own levels pointed to a narrower gap. So a place that symmetry doesn't fix is usually taken from those bands, and is only rough.", "Coordinates of k are in the reciprocal axes of the conventional cell."], "values": {"band_gap_eV": 1.53, "gap_type": "direct", "valence_top_at": "near k = (0.41, 0, 0.33)", "conduction_bottom_at": "near k = (0.41, 0, 0.33)", "least_direct_gap_eV": 1.53, "band_gap_with_spin_orbit_eV": 1.52}, "structure": {"cell": {"a": 7.421, "b": 3.517, "c": 10.815, "beta": 99.01}, "sites": [["Fe", "1a", 0, 0, 0], ["Fe", "1a", 0.3325, 0, 0.6751], ["Fe", "1a", 0.6648, 0, 0.3348], ["Fe", "1b", 0.1686, 0.5, 0.3447], ["Fe", "1b", 0.4979, 0.5, 0.0052], ["Fe", "1b", 0.8373, 0.5, 0.6785], ["Se", "1a", 0.0167, 0, 0.6244], ["Se", "1a", 0.3153, 0, 0.0566], ["Se", "1a", 0.3484, 0, 0.2878], ["Se", "1a", 0.6506, 0, 0.7273], ["Se", "1a", 0.6817, 0, 0.9533], ["Se", "1a", 0.9833, 0, 0.3942], ["Se", "1b", 0.6524, 0.5, 0.4794], ["Se", "1b", 0.9857, 0.5, 0.1448], ["S", "1b", 0.0124, 0.5, 0.8663], ["S", "1b", 0.3218, 0.5, 0.8124], ["S", "1b", 0.3414, 0.5, 0.5367], ["S", "1b", 0.6737, 0.5, 0.1984]], "relaxed_in": "r²SCAN", "starting_structure": "a calculated one from the Materials Project"}, "ground_state": {"method": "r²SCAN", "program": "dft", "energy_above_hull_meV_per_atom": 47, "band_gap_eV": 0.82, "magnetic_order": "none"}, "notes_on_the_results": {"notes": ["The gap with spin–orbit coupling is HSE06's, less the 0.01 eV that the coupling takes from the gap in r²SCAN on this structure."]}, "run_times": {"this_property": ["HSE06 single point with band energies (18 atoms, 70 k-points, bands at 11 k-points): 1.8 min on 16 vCPUs (Intel Xeon).", "r²SCAN+SOC single point with band energies (18 atoms, 60 k-points, with a search for the band edges over many further k-points): 2.0 min on 16 vCPUs (AMD EPYC).", "Together these used 61 vCPU-minutes.", "Of these, the runs added for a study of the band edges with spin–orbit coupling (methods run: r²SCAN+SOC) used 32 vCPU-minutes.", "A calculation may also rest on runs that weren't added for it."]}}